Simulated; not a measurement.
{"formula": "LaCoSn5", "space_group": "P4/mmm", "property": "electric field gradients and quadrupole couplings", "method": {"name": "r²SCAN", "program": "dft", "known_error": "In our tests on 74 crystals, none a known magnet or with a U, 83 quadrupole couplings lay typically 10% from the measured ones, but small ones can be far off, and in four salts with nearly degenerate d orbitals Fe's Mössbauer splittings were mostly 1.6 to 3 times too large."}, "notes": ["The gradients are for atoms at rest. Vzz is the tensor's principal value of largest size. A coupling is the size of eQVzz/h, for the isotope's tabulated quadrupole moment Q (Stone, IAEA, INDC(NDS)-0833, 2021). A site's number counts its element's sites in the structure's order.", "Spin–orbit coupling is left out, which can move the gradients at and beside Sn. In our tests it moved some heavy elements' by next to nothing, and Bi's in Bi₂Se₃ by over half.", "The gradients are those of the magnetic state, whose order, uneven filling of the orbitals or slight distortion can give a site a gradient or an asymmetry that the structure's symmetry forbids. Where it makes a site's atoms differ, the largest is given. An NQR line leaves out the hyperfine field of that order, which would split it.", "The remaining notes are on the crystal's structure and ground state.", "r²SCAN puts the magnetic metals Cr, Fe and Co too low in energy beside many of their compounds, so one that has been made can seem unstable, most of all where that element is among its competing phases. r²SCAN puts grey tin, the reference for Sn, about 0.1 eV per atom too far below white tin, the metal (against the real difference in Mehl et al., arXiv:2010.07168). So a metal's formation energy can be about 0.1 eV too high for each Sn atom, as our fit to measured intermetallics also finds, with a wide scatter. That changes its energy above the hull only where elemental Sn is a competing phase.", "r²SCAN can give a metal moments that are too large, or that the real one lacks, and can choose the wrong order."], "caution": "Some of these results are doubtful; see the notes after them.", "values": {"sites": {"La": {"Vzz_1e21_V_per_m2": 4.73, "asymmetry": 0.1, "isotope": "139La", "quadrupole_coupling_size_MHz": 23.6, "highest_NQR_line_MHz": 5.05}, "Co": {"Vzz_1e21_V_per_m2": -0.57, "asymmetry": 0.31, "Vzz_axis": "at right angles to c", "isotope": "59Co", "quadrupole_coupling_size_MHz": 5.82, "highest_NQR_line_MHz": 1.24}, "Sn1": {"Vzz_1e21_V_per_m2": 22.7, "asymmetry": 0.05}, "Sn2": {"Vzz_1e21_V_per_m2": 16.9, "asymmetry": 0.12}}}, "structure": {"cell": {"a": 4.642, "c": 7.865}, "sites": [["La", "1a", 0, 0, 0], ["Co", "1b", 0, 0, 0.5], ["Sn", "1c", 0.5, 0.5, 0], ["Sn", "4i", 0, 0.5, 0.313]], "relaxed_in": "r²SCAN", "starting_structure": "a calculated one from the Alexandria database"}, "ground_state": {"method": "r²SCAN", "program": "dft", "energy_above_hull_meV_per_atom": 85, "magnetic_order": "antiferromagnetic"}, "notes_on_the_results": {"notes": ["At Co, a coarser mesh of k-points changes the gradient by 20%.", "By Löwdin's projections, Co's d orbitals hold 8.02 electrons, and dxy + dx²−y² − (dxz + dyz)/2 − dz² is 0.00, with z along the axis of Vzz. These counts move charge from anions to cations, so they compare only between sites with like neighbours, and to about 0.03 electron. A positive imbalance makes Vzz more positive, but uneven p orbitals, which aren't counted, often outweigh it.", "At La, Sn1 and Sn2, a coarser mesh of k-points may change the gradient by up to a quarter, or by 0.04 × 10²¹ V/m² where it is small."]}, "run_times": {"this_property": ["r²SCAN single point with electric field gradients, 2 runs (14 atoms, spin-polarised): 66 s (270 k-points) and 77 s (540 k-points) on 16 vCPUs (Intel Xeon).", "r²SCAN single point (14 atoms, 256 k-points, spin-polarised): 77 s on 16 vCPUs (Intel Xeon).", "Together these used 59 vCPU-minutes."]}}